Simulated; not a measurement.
{"formula": "CdZn4S5", "space_group": "P3m1", "property": "point defect", "of": {"defect": "Cd on Zn's site", "site": ["Zn", "1b", "1/3", "2/3", 0.1027]}, "method": {"name": "DD-RSH-CAM supercell at one k-point, with the atoms held where r²SCAN left them after a search in PBEsol, and corrected for its size", "program": "VASP 6.6.1, with our DFT code for the band gap and the permittivities, and pydefect 0.10.1 for the correction"}, "notes": ["The exact exchange is cut off at 9.6 Å, the radius of a sphere of the supercell's volume, but the nearest images lie only 11.6 Å apart. A bond's or an ion's electrons spread over an Å or two, so they partly exchange with their own copies, which lowers the valence band, and can put a level in DD-RSH-CAM too high in the gap by perhaps 0.2 eV.", "An electron that might trap itself beside it wasn't sought.", "The remaining notes are on the crystal's structure and ground state.", "The gap in r²SCAN is typically 20 to 30% too narrow, by our tests."], "caution": "Some of these results are doubtful; see the notes after them.", "structure": {"cell": {"a": 3.864, "c": 31.972}, "sites": [["Cd", "1a", 0, 0, 0], ["Cd", "1a", 0, 0, 0.2094], ["Zn", "1a", 0, 0, 0.4092], ["Zn", "1a", 0, 0, 0.6029], ["Zn", "1a", 0, 0, 0.7966], ["Zn", "1b", "1/3", "2/3", 0.1027], ["Zn", "1b", "1/3", "2/3", 0.3123], ["Zn", "1b", "1/3", "2/3", 0.506], ["Zn", "1b", "1/3", "2/3", 0.6998], ["Zn", "1b", "1/3", "2/3", 0.8932], ["S", "1a", 0, 0, 0.0791], ["S", "1a", 0, 0, 0.2885], ["S", "1a", 0, 0, 0.4822], ["S", "1a", 0, 0, 0.676], ["S", "1a", 0, 0, 0.8697], ["S", "1b", "1/3", "2/3", 0.1754], ["S", "1b", "1/3", "2/3", 0.3854], ["S", "1b", "1/3", "2/3", 0.5791], ["S", "1b", "1/3", "2/3", 0.7728], ["S", "1b", "1/3", "2/3", 0.9659]], "relaxed_in": "r²SCAN", "starting_structure": "a calculated one from the Materials Project"}, "values": {"stable_charges": null, "transition_levels": null}, "ground_state": {"method": "r²SCAN", "program": "our DFT code", "energy_above_hull_meV_per_atom": 23, "magnetic_order": "none"}, "notes_on_the_results": {"notes": ["Charges from +2 to −2 were calculated, in a supercell of 180 atoms whose images lie 11.6 Å apart. There, at one mean-value k-point, away from Γ, VASP relaxed 19 defect structures with PBEsol, and then, with r²SCAN, the best at each charge that the defect held. A relaxation stops, often at its first step in the second functional, once it is predicted to gain under 4 meV more in the first or 8 meV in the second, and that gain is counted. One that runs out of steps may have up to 50 meV left. The size correction (after Kumagai and Oba) uses a static permittivity of 8.5 to 8.8 by axis. Of three sites it is on the one that is lowest at a charge of 0, by 0.02 and 0.02 eV in PBEsol. Its other charges were started only there, and on another site its levels may differ. Of the eight sites that Zn has, only three were calculated.", "VASP then ran DD-RSH-CAM on one of the defect's structures and on the perfect cell, with the atoms held. Those are the states that were stable in r²SCAN or might become so, and the hybrid hasn't tested any other charge. The valence-band top is the perfect cell's highest level, moved by r²SCAN's step from its k-point to the true top, and the gap of 3.1 eV is DD-RSH-CAM's by our DFT code. DD-RSH-CAM's share of exact exchange falls from 100% at short range to 18% at long range, which is the inverse of the crystal's electronic permittivity, and is half way between at 0.4 Å.", "Its levels in DD-RSH-CAM aren't settled, since the exact exchange reaches too far for a supercell of this shape.", "Counting from the valence-band top, the study from r²SCAN's energies, in HSE06's gap of 2.6 eV, has no level in the gap.", "These further numbers aren't settled. DD-RSH-CAM has only a state at a charge of 0, and so no level."], "on_the_method": {"known_error": "This sort of defect wasn't checked systematically, but donors' levels deeper than 0.1 eV were 0.4 eV from measured ones on average, and anion vacancies' 0.2 eV."}}, "run_times": {"this_property": ["Our DFT code, r²SCAN DFPT permittivity and Born charges with their ground state (20 atoms, 49 k-points, further k-points of its own for the field's response): 84 s on 16 vCPUs (AMD EPYC).", "Our DFT code, RPA@r²SCAN dielectric matrix at one q-point with its ground state (20 atoms, 4 k-points, 1,724 empty bands, 150 eV screening cutoff): 47 s on 16 vCPUs (AMD EPYC).", "Our DFT code, DD-RSH-CAM single point (20 atoms, 36 k-points): 1.7 min on 16 vCPUs (AMD EPYC).", "Our DFT code, r²SCAN single point (20 atoms, 36 k-points): 11 s on 4 vCPUs (Intel Xeon 6975P-C).", "Our DFT code, HSE06 single point (20 atoms, 36 k-points): 73 s on 16 vCPUs (AMD EPYC).", "Our DFT code, r²SCAN single point with band energies (20 atoms, 64 k-points, bands at 4 k-points): 19 s on 4 vCPUs (AMD EPYC).", "Our DFT code, r²SCAN DFPT Γ-point phonons, permittivity and Born charges with their ground state (20 atoms, 49 k-points, further k-points of its own for the field's response): 2.2 min on 16 vCPUs (AMD EPYC).", "pydefect, finite-size charge corrections, 15 runs: 3 to 5 s each on 4 vCPUs, summing to 52 s.", "Its runs, timed or not, include those on the perfect crystal, and the semilocal search for the defect's structures."]}}